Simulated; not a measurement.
{"film": "amorphous In–Zn oxide (In:Zn = 1:2)", "defect": "an oxygen vacancy", "method": "Plane-wave PAW DFT in VASP 6.6.1, with the potentials In_d, Ga_d_GW, Zn, O and H, at 450 eV, in a periodic amorphous cell of about 72 metal atoms, made self-consistent at the one k-point (¼, ¼, ¼). Each run begins with a rough one in PBEsol, which in a charged cell gives a BRMIX warning, as it starts from neutral atoms. Every run is a single point at a structure that r²SCAN relaxed in our DFT code, in a cell that a learned potential had quenched. A defect's structure is a minimum from a search about one site. It needn't be the lowest there, nor its charge the stable one. The cell has one defect for about 100 O, and a uniform background cancels any charge. Its O are matched to the perfect film's by the least movement, which also names any vacant site, and a distance from the defect is from the nearest of that site and its H. The O K edge is the absorption of X-rays by one O's 1s electron, in the dipole approximation, as the mean of three polarisations. The cell is made self-consistent, without spin, with a whole 1s electron or half of one taken from that O and from the cell, in the meta-GGA r²SCAN or LAK. With that density held, the empty levels are found at four special k-points. A line's energy is its level, plus the cost in total energy of the whole hole in the same functional, plus one constant for each method, which puts crystalline ZnO's highest peak at 537.6 eV, the median of seven published spectra, which span 1.1 eV. Lines are Gaussians, 1 eV wide at half height, and there are no vibrations or excitations of a second electron. Everything is for 528 to 548 eV. The edge is where the cross-section first reaches 0.25 Mb, the mean energy is weighted by it, and a peak is a maximum that stands out by 3% of the highest. An initial-state shift is the depth of r²SCAN's 1s level with no hole, less the mean in the perfect cell. For that, the levels of the half of the atoms that lie furthest from the defect are aligned with the perfect cell's. The O is the hydroxyl's, or at a vacancy the one within 4 Å whose level the vacancy changes most, up or down. It's compared with the O at the same site of the perfect film. A film's spectrum would be the mean over all its O. The initial-state shifts aren't corrected for the charged defect's periodic images or background. In, Ga and Zn count as bonded to O within 2.65, 2.35 and 2.5 Å, and to H within 2.45, 2.2 and 2.25, and H to O within 1.3.", "film's_making": "The film is modelled by 7 cubic, periodic and stoichiometric cells of 156 atoms, with no surface and no hydrogen of their own. A learned potential cooled each from a melt, at 10 K/ps from 1,900 to 700 K, at no pressure. 1 more of this film's cells was dropped for beginning to crystallise. r²SCAN relaxed the cells to zero pressure, though a cube keeps a shear stress of about 1 GPa, and aged them: it put a vacancy (neutral, and +2) or a proton at each O, or a hydride beside each metal atom, relaxed, undid that and relaxed again, and kept any form that was over 0.04 eV lower with no O–O or metal–metal bond. A wider search can still find lower ones. A sputtered or ALD film isn't made so, and its structure may differ.", "known_errors": "At three sites in r²SCAN with a whole hole, a 3×3×3 mesh in place of the four k-points changed the cross-section by 1% on average, and moved the edge and peaks by at most 0.1 eV, though a faint peak can come or go. No larger cell was tried, and no second code has repeated a spectrum.", "lab_check": "Six measured peaks of crystalline β-Ga₂O₃, In₂O₃ and Mg(OH)₂ were compared with our nearest ones. On the scale that we had fixed beforehand, from the highest peaks of ZnO and MgO, r²SCAN's with a whole hole were 1.0 eV off on average, or 30% of the peaks' spacing, which misses our bar of 15%. That matched different peaks of MgO, so after seeing the spectra we set the scale here on ZnO alone. On it the miss is 0.5 eV (15%) with a whole hole in either functional, which is no fresh test. Half a hole does as well on the oxides, but gives no separate first peak in the hydroxide. The heights weren't checked, and we found no measured spectrum of a film like these or of a defect.", "series": "O K edges: oxygen vacancies in amorphous In–Zn oxide (In:Zn = 1:2)", "cell": {"name": "cell 6, site 135", "atoms_with_no_defect": "In24 Zn48 O84", "side_Å": 12.61, "film's_density_g/cm³": 6.17}, "charge": "+2", "metals_about_the_vacant_site_in_the_perfect_film": "InZn3", "atoms_within_4_Å_of_the_defect_or_described_below,_by_their_numbers_in_this_cell,_xyz_in_Å": "the vacant site: 0.00 0.00 0.00; Zn 52: 0.37 1.82 1.33; O 133: -1.46 -1.08 -1.63; In 7: -1.41 -1.99 0.22; O 119: -1.52 -0.95 2.01; Zn 43: 2.03 -1.85 0.20; O 99: 1.80 2.14 0.24; O 141: 0.47 -2.76 0.71; Zn 35: -2.37 0.69 -1.61; Zn 27: -2.19 0.87 1.87; O 76: -1.40 2.57 1.21; O 80: -3.19 0.67 0.10; O 153: 1.06 0.58 -3.06; O 89: 0.22 1.11 3.11; O 85: 2.90 -1.03 -1.25; In 22: 2.80 1.00 -1.69; Zn 66: -0.12 -0.80 3.47; In 13: -0.11 -1.09 -3.40; O 136: 0.72 -2.74 -2.43; O 147: -1.65 1.98 -2.85", "about_this_form": ["A wider search in r²SCAN has since found a lower form at this site and charge."], "O": "atom 89", "is": "the most changed O within 4 Å", "neighbours_(and_how_many_O_each_metal_has)": "Zn at 1.92 Å (3 O), Zn at 1.93 Å (4 O), Zn at 1.97 Å (4 O), Zn at 2.13 Å (5 O)", "from_the_defect_Å": 3.31, "in_the_perfect_film": "Zn at 1.93 Å (4 O), Zn at 1.94 Å (4 O), Zn at 1.99 Å (4 O), Zn at 2.00 Å (4 O)", "moved_from_there_Å": 0.14, "initial-state_shift_in_r²SCAN_eV": 0.46, "of_which_the_change_from_the_perfect_film_eV": 0.75, "absorption_in_the_perfect_film": {"cross-section_in_Mb_at_every_0.5_eV_from_528_eV": {"r²SCAN, whole hole": "0.00 0.00 0.00 0.00 0.00 0.01 0.04 0.10 0.17 0.26 0.39 0.58 0.84 0.99 0.93 0.93 1.04 1.09 0.99 0.88 0.89 0.77 0.65 0.56 0.48 0.47 0.48 0.48 0.49 0.44 0.38 0.39 0.40 0.37 0.32 0.31 0.33 0.34 0.34 0.35 0.38", "r²SCAN, half a hole": "0.00 0.00 0.00 0.01 0.02 0.05 0.09 0.14 0.20 0.27 0.37 0.54 0.72 0.80 0.82 0.91 1.12 1.24 1.14 1.12 1.11 1.00 0.87 0.72 0.66 0.65 0.65 0.66 0.60 0.51 0.50 0.51 0.48 0.43 0.40 0.40 0.39 0.38 0.38 0.41 0.42", "LAK, whole hole": "0.00 0.00 0.00 0.00 0.00 0.02 0.05 0.11 0.18 0.28 0.41 0.60 0.86 0.95 0.88 0.90 1.02 1.06 0.94 0.84 0.85 0.73 0.62 0.53 0.46 0.45 0.46 0.47 0.46 0.42 0.36 0.37 0.38 0.36 0.31 0.31 0.32 0.33 0.33 0.35 0.37"}, "peaks_in_eV_(and_Mb)": {"r²SCAN, whole hole": "534.5 (0.99), 536.4 (1.09)", "r²SCAN, half a hole": "536.4 (1.25)", "LAK, whole hole": "534.4 (0.96), 536.4 (1.06)"}, "edge_eV": {"r²SCAN, whole hole": 532.44, "r²SCAN, half a hole": 532.35, "LAK, whole hole": 532.36}, "mean_energy_eV": {"r²SCAN, whole hole": 538.71, "r²SCAN, half a hole": 539.01, "LAK, whole hole": 538.66}}, "absorption_with_the_defect": {"cross-section_in_Mb_at_every_0.5_eV_from_528_eV": {"r²SCAN, whole hole": "0.00 0.00 0.00 0.00 0.00 0.01 0.06 0.15 0.31 0.49 0.64 0.75 0.83 0.87 0.91 1.00 0.92 0.82 0.80 0.68 0.64 0.74 0.77 0.66 0.57 0.53 0.50 0.46 0.43 0.39 0.36 0.34 0.34 0.37 0.36 0.33 0.32 0.34 0.36 0.37 0.37", "r²SCAN, half a hole": "0.00 0.00 0.00 0.00 0.01 0.04 0.11 0.23 0.36 0.48 0.60 0.71 0.80 0.84 0.94 1.05 0.99 1.00 0.94 0.81 0.87 0.97 0.92 0.81 0.75 0.70 0.65 0.61 0.55 0.49 0.44 0.42 0.44 0.44 0.41 0.39 0.39 0.41 0.40 0.40 0.41", "LAK, whole hole": "0.00 0.00 0.00 0.00 0.00 0.03 0.09 0.19 0.36 0.51 0.62 0.71 0.81 0.83 0.91 0.97 0.86 0.78 0.75 0.64 0.62 0.72 0.74 0.64 0.55 0.51 0.47 0.44 0.40 0.37 0.35 0.33 0.33 0.36 0.34 0.32 0.32 0.34 0.35 0.36 0.36"}, "peaks_in_eV_(and_Mb)": {"r²SCAN, whole hole": "535.5 (1.00), 538.8 (0.78), 544.6 (0.37)", "r²SCAN, half a hole": "535.5 (1.05), 538.6 (0.98)", "LAK, whole hole": "535.4 (0.98), 538.8 (0.75), 544.6 (0.36)"}, "edge_eV": {"r²SCAN, whole hole": 531.83, "r²SCAN, half a hole": 531.58, "LAK, whole hole": 531.68}, "mean_energy_eV": {"r²SCAN, whole hole": 538.54, "r²SCAN, half a hole": 538.75, "LAK, whole hole": 538.48}}, "change_from_the_perfect_film_eV": {"edge": {"r²SCAN, whole hole": -0.6, "r²SCAN, half a hole": -0.77, "LAK, whole hole": -0.69}, "mean energy": {"r²SCAN, whole hole": -0.17, "r²SCAN, half a hole": -0.25, "LAK, whole hole": -0.19}}, "run_times": ["r²SCAN ground state, with core levels and field gradients, in VASP, 2 runs (155 to 156 atoms): 397 to 717 s each on 16 vCPUs (AMD EPYC).", "r²SCAN single point with a core hole, and its absorption at that density, in VASP, 2 runs (155 to 156 atoms): 1,419 to 1,679 s each on 16 vCPUs (AMD EPYC, Intel Xeon).", "r²SCAN single point with half a core hole, and its absorption at that density, in VASP, 2 runs (155 to 156 atoms): 1,477 to 1,612 s each on 16 vCPUs (Intel Xeon).", "LAK single point with a core hole, and its absorption at that density, in VASP, 2 runs (155 to 156 atoms): 1,602 to 1,732 s each on 16 vCPUs (AMD EPYC, Intel Xeon).", "LAK ground state, with core levels and field gradients, in VASP, 2 runs (155 to 156 atoms): 445 to 773 s each on 16 vCPUs (AMD EPYC, Intel Xeon)."]}